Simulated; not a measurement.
{"formula": "VP2O7", "space_group": "C2/c", "property": "electric field gradients and quadrupole couplings", "method": {"name": "r²SCAN+U (U = 1 eV on V)", "program": "dft", "known_error": "In our tests on 74 crystals, none a known magnet or with a U, 83 quadrupole couplings lay typically 10% from the measured ones, but small ones can be far off, and in four salts with nearly degenerate d orbitals Fe's Mössbauer splittings were mostly 1.6 to 3 times too large."}, "notes": ["The gradients are for atoms at rest. Vzz is the tensor's principal value of largest size. A coupling is the size of eQVzz/h, for the isotope's tabulated quadrupole moment Q (Stone, IAEA, INDC(NDS)-0833, 2021). A site's number counts its element's sites in the structure's order.", "The gradients are those of the magnetic state, whose order, uneven filling of the orbitals or slight distortion can give a site a gradient or an asymmetry that the structure's symmetry forbids. Where it makes a site's atoms differ, the largest is given. An NQR line leaves out the hyperfine field of that order, which would split it.", "The remaining notes are on the crystal's structure and ground state.", "A real form can lie above another if it is made at high pressure or temperature. DFT can also misrank two forms, as r²SCAN puts rutile above anatase, and hcp Co above bcc.", "r²SCAN+U can choose the wrong magnetic order, or give one to a crystal that really has none.", "A U can give moments to a compound with one d electron that really has none, as it does the metal SrVO₃, and VO₂, whose ions really pair."], "caution": "Some of these results are doubtful; see the notes after them.", "values": {"sites": {"V": {"Vzz_1e21_V_per_m2": 6.57, "asymmetry": 0.08, "Vzz_axis": "along b (towards a neighbouring O)", "isotope": "51V", "quadrupole_coupling_size_MHz": 8.26, "highest_NQR_line_MHz": 1.77}, "P": {"Vzz_1e21_V_per_m2": -5.8, "asymmetry": 0.82}, "O1": {"Vzz_1e21_V_per_m2": -0.26, "asymmetry": 0.63, "isotope": "17O", "quadrupole_coupling_size_MHz": 0.164, "highest_NQR_line_MHz": 0.046}, "O2": {"Vzz_1e21_V_per_m2": 10.3, "asymmetry": 0.17, "isotope": "17O", "quadrupole_coupling_size_MHz": 6.4, "highest_NQR_line_MHz": 1.91}, "O3": {"Vzz_1e21_V_per_m2": 9.85, "asymmetry": 0.13, "isotope": "17O", "quadrupole_coupling_size_MHz": 6.1, "highest_NQR_line_MHz": 1.82}, "O4": {"Vzz_1e21_V_per_m2": 13.4, "asymmetry": 0.45, "isotope": "17O", "quadrupole_coupling_size_MHz": 8.28, "highest_NQR_line_MHz": 2.4}}}, "structure": {"cell": {"a": 15.099, "b": 4.168, "c": 9.561, "beta": 126.42}, "sites": [["V", "4e", 0, 0.2549, 0.25], ["P", "8f", 0.1707, 0.0047, 0.1514], ["O", "4e", 0, 0.6366, 0.25], ["O", "8f", 0.0884, 0.1685, 0.1635], ["O", "8f", 0.1339, 0.1552, 0.4857], ["O", "8f", 0.2362, 0.2463, 0.8073]], "relaxed_in": "r²SCAN+U (U = 1 eV on V)", "starting_structure": "a measured one from the Crystallography Open Database"}, "ground_state": {"method": "r²SCAN+U", "program": "dft", "energy_above_hull_meV_per_atom": 20, "magnetic_order": "antiferromagnetic", "kind_of_order_is_decided_in_this_method": false}, "notes_on_the_results": {"notes": ["By Löwdin's projections, V's d orbitals hold 3.19 electrons, and dxy + dx²−y² − (dxz + dyz)/2 − dz² is +0.24, with z along the axis of Vzz. These counts move charge from anions to cations, so they compare only between sites with like neighbours, and to about 0.03 electron. A positive imbalance makes Vzz more positive, but uneven p orbitals, which aren't counted, often outweigh it.", "Where the asymmetry is near 1, Vzz's sign and axis say little.", "The remaining notes are on the crystal's structure and ground state.", "The crystal lies 20 meV per atom above another structure of this formula, one from Alexandria in space group P-1.", "The magnetic order is undecided, since the lowest states are too close to rank with confidence.", "The gap depends on the order: in r²SCAN+U and on the same k-points, another state, with a net moment of 1.0 μB per formula unit, has a gap that is 0.15 eV narrower.", "The electrons with a U may settle in several states, and this is the lowest that a search found in this cell."]}, "run_times": {"this_property": ["r²SCAN+U single point with electric field gradients (20 atoms, 160 k-points, spin-polarised): 46 s on 16 vCPUs (AMD EPYC).", "r²SCAN+U single point (20 atoms, 160 k-points, spin-polarised): 52 s on 16 vCPUs (AMD EPYC).", "Together these used 26 vCPU-minutes."]}}